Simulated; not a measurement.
{"formula": "Zr3Cu4Zn4", "space_group": "Immm", "property": "relaxed structure and formation energy", "method": {"name": "r²SCAN", "program": "dft", "known_error": "On alloys and other crystals with few anions or none in our tests, it missed measured formation enthalpies by 0.05 eV per atom and volumes by 1.5% on average. Its competing phases and elements may have used any of our builds. Put on one zero, their energies agreed within 0.13 meV per atom in nine of ten, but about one magnetic run in fifty ended in another state."}, "notes": ["A learned potential took the relaxation's first steps, and DFT finished it. No distortion of lower symmetry was looked for, except any that an order of spins or orbitals brings, so the crystal may be unstable against one.", "The hull is built from a list of measured and predicted phases of these elements, in the same method. Most of those were relaxed by a learned potential and then loosely by DFT, which in a few left the potential's cell as it was.", "In our tests the cohesive energies of 22 transition metals missed by 0.4 eV per atom on average, and a compound carries its elements' errors in proportion.", "The states at the Fermi level are averaged over about 0.1 eV.", "A label such as Zr1 counts that element's sites, in the structure's order.", "The formation energy is relative to ω-Zr (lower in r²SCAN than its usual form), fcc Cu and hcp Zn.", "Our list of phases has no other structure of this formula, so none was compared."], "structure": {"cell": {"a": 2.966, "b": 4.267, "c": 26.798}, "sites": [["Zr", "2a", 0, 0, 0], ["Zr", "4j", 0.5, 0, 0.3597], ["Cu", "4i", 0, 0, 0.4537], ["Cu", "4j", 0.5, 0, 0.1855], ["Zn", "4i", 0, 0, 0.2628], ["Zn", "4j", 0.5, 0, 0.0933]], "relaxed_in": "r²SCAN", "before_relaxation": {"source": "a calculated one from the Alexandria database", "space_group": "Immm", "cell": {"a": 2.909, "b": 4.36, "c": 27.404}, "sites": [["Zr", "2a", 0, 0, 0], ["Zr", "4j", 0.5, 0, 0.3605], ["Cu", "4i", 0, 0, 0.4539], ["Cu", "4j", 0.5, 0, 0.1851], ["Zn", "4i", 0, 0, 0.2646], ["Zn", "4j", 0.5, 0, 0.0929]]}}, "values": {"formation_energy_eV_per_atom": -0.201, "energy_above_hull_meV_per_atom": 81, "cohesive_energy_eV_per_atom": 3.7, "band_gap_eV": 0.0, "states_at_fermi_level_per_eV_per_atom": 0.57, "unenhanced_sommerfeld_coefficient_mJ_per_K2_per_mol_of_atoms": 1.35, "density_g_per_cm3": 7.73, "volume_Å3_per_atom": 15.42, "magnetic_order": "none", "dimensions_of_bonding": 3, "is_polar": false, "nearest_neighbours_Å": {"Cu–Zn": 2.47, "Zr–Cu": 2.87}, "neighbours": {"Zr1": "8 Cu at 2.88 Å, 4 Zn at 2.91 Å and 2 Zr at 2.97 Å", "Zr2": "6 Cu (4 at 2.87 and 2 at 2.92 Å), 6 Zn (4 at 2.89 and 2 at 2.99 Å) and 2 Zr at 2.97 Å", "Cu1": "2 Zn at 2.48 Å, 3 Cu (1 at 2.48 and 2 at 2.97 Å) and 6 Zr (4 at 2.88 and 2 at 2.92 Å)", "Cu2": "5 Zn (1 at 2.47, 2 at 2.54 and 2 at 2.55 Å), 4 Zr at 2.87 Å and 2 Cu at 2.97 Å", "Zn1": "4 Cu (2 at 2.54 and 2 at 2.55 Å), 6 Zn (4 at 2.69 and 2 at 2.97 Å) and 2 Zr at 2.99 Å [anticuboctahedron]", "Zn2": "3 Cu (1 at 2.47 and 2 at 2.48 Å), 6 Zr (4 at 2.89 and 2 at 2.91 Å) and 2 Zn at 2.97 Å"}, "lowest_mixture_of_other_formulas": [{"formula": "ZrCu2Zn", "space_group": "Fm-3m", "share_of_atoms": 0.727, "formation_energy_eV_per_atom": -0.248, "structure_is_from": "the Materials Project"}, {"formula": "ZrZn2", "space_group": "Fd-3m", "share_of_atoms": 0.273, "formation_energy_eV_per_atom": -0.374, "structure_is_from": "the Materials Project"}], "energy_above_that_mixture_meV_per_atom": 81}, "notes_on_the_results": {"notes": ["No lower state came from starting with parallel or opposed spins."]}, "run_times": {"relaxation_and_ground_state": ["The learned potential PET-MAD, first guess at the structure, which DFT may not use (11 atoms): 13 s on 4 vCPUs (AMD EPYC).", "r²SCAN single point, 9 runs (11 atoms): from 8 s (240 k-points, light settings) to 25 s (192 k-points, spin-polarised, light settings) on 4 vCPUs, summing to 2.5 min.", "r²SCAN single point, 6 runs: from 11 s (11 atoms, 720 k-points) to 52 s (22 atoms, 150 k-points, spin-polarised, light settings) on 16 vCPUs (AMD EPYC), summing to 2.6 min.", "r²SCAN relaxation (11 atoms, 240 k-points, 4 steps): 10 s on 16 vCPUs (AMD EPYC).", "r²SCAN single point with band energies (11 atoms, 320 k-points, bands at 240 k-points): 15 s on 16 vCPUs (AMD EPYC).", "Together these used 60 vCPU-minutes."]}}